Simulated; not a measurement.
{"formula": "Mn15Co4Ga", "space_group": "P4/mmm", "property": "plasma frequency and Fermi velocity", "method": {"name": "r²SCAN", "program": "The DFT code and BoltzTraP2 26.3.1", "known_error": "In our tests on 28 metals, its plasma frequencies missed the measured ones by 13% in the median and were mostly too high, most of all in the magnets Fe and FeSn, at 1.7 and 2.6 times the measured."}, "notes": ["BoltzTraP2 interpolated the bands from 510 irreducible k-points. The sums over the Fermi surface are at 300 K, without spin–orbit coupling. The plasma frequency is Drude's, unscreened. All electrons are taken to have one mean free path λ, which isn't calculated. Correlations that make electrons heavier are left out.", "These are the figures of the magnetic order that is given, and can change much with that order.", "The remaining notes are on the crystal's structure and ground state.", "r²SCAN puts the magnetic metals Cr, Fe and Co too low in energy beside many of their compounds, so one that has been made can seem unstable, most of all where that element is among its competing phases.", "r²SCAN can give a metal moments that are too large, or that the real one lacks, and can choose the wrong order.", "r²SCAN's large moments on Mn made several metals' volumes over 5% too large in our tests."], "caution": "The crystal's structure or ground state is in some doubt; see the notes after the results.", "values": {"plasma_frequency_eV": 3.24, "rms_fermi_velocity_1e5_m_per_s": 2.68, "resistivity_times_mean_free_path_1e-16_ohm_m2": 13.9, "lowest_plasma_frequency_eV": 2.46, "highest_plasma_frequency_eV": 3.56, "resistivity_times_mean_free_path_along_best_axis_1e-16_ohm_m2": 11.5, "resistivity_times_mean_free_path_along_worst_axis_1e-16_ohm_m2": 23.7, "spin_polarisation_of_current_percent": 33}, "structure": {"cell": {"a": 4.122, "c": 15.614}, "sites": [["Mn", "1a", 0, 0, 0], ["Mn", "2e", 0, 0.5, 0.5], ["Mn", "2g", 0, 0, 0.2045], ["Mn", "2g", 0, 0, 0.4012], ["Mn", "4i", 0, 0.5, 0.1057], ["Mn", "4i", 0, 0.5, 0.3026], ["Co", "2h", 0.5, 0.5, 0.2029], ["Co", "2h", 0.5, 0.5, 0.4013], ["Ga", "1c", 0.5, 0.5, 0]], "relaxed_in": "r²SCAN", "starting_structure": "a calculated one from the Alexandria database"}, "ground_state": {"method": "r²SCAN", "program": "dft", "energy_above_hull_meV_per_atom": 82, "magnetic_order": "ferrimagnetic"}, "notes_on_the_results": {"notes": ["The plasma frequency is 3.56 eV in the ab plane and 2.46 along c, with a root mean square of 3.24.", "The resistivity times λ is 11.5 × 10⁻¹⁶ Ω m² in the ab plane and 23.7 along c, with a harmonic mean of 13.9.", "The mean plasma frequency is 2.64 eV for the majority spin and 1.87 eV for the minority spin, which add in squares. In these sums the two spins have 0.44 and 0.30 states per eV and atom, with root-mean-square velocities of 2.83 and 2.43 × 10⁵ m/s. With one relaxation time, the current's spin polarisation is 33%, in favour of the majority spin.", "The remaining notes are on the crystal's structure and ground state.", "The crystal's relaxation moved far from the starting structure."]}, "run_times": {"this_property": ["r²SCAN single point with band energies, 12 runs (20 atoms, 768 k-points, spin-polarised): from 47 s (bands at 40 k-points) to 1.9 min (bands at 160 k-points) on 16 vCPUs (AMD EPYC), summing to 17 min.", "BoltzTraP2, band interpolation and Boltzmann transport, 4 runs (20 atoms): from 4 s (27 bands, 84 irreducible k-points) to 8 s (27 bands, 510 irreducible k-points) on 4 vCPUs, summing to 22 s.", "Together these used 4.4 vCPU-hours."]}}